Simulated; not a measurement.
{"formula": "TiS", "space_group": "P-6m2", "property": "barrier to an atom's migration", "of": {"atom": "S", "mechanism": "vacancy", "path": "the easiest that leads in all three directions"}, "method": {"name": "r²SCAN in a supercell, on paths from nudged elastic bands in the learned potential PET-MAD", "program": "The DFT code, with UPET 0.3.1 and ASE 3.30 for the paths"}, "notes": ["The barrier is the least energy, above the lowest form of one isolated vacancy, at which the hops that were found join into one network in three directions. The energy to make the vacancy, its binding to other defects, and zero-point motion are left out.", "The supercell has 54 atoms and repeats every 9.6 Å, with the crystal's lattice held. The vacancy is neutral, since the crystal is a metal.", "The potential's own values come from structures that the learned potential PET-MAD relaxed and DFT didn't. The potential was trained on r²SCAN.", "Fixed settings of the search for hops, unless a run says otherwise: BFGS relaxes the defect's forms to 0.015 eV/Å or for 150 steps, whichever comes first. A band starts with 5 to 9 images between its ends, and has springs of 1 eV/Å² and the improved tangent. FIRE moves it to 0.3 eV/Å or for 25 steps, and then, with its top image climbing and looser limits for the others, to 0.04 eV/Å or for 80 steps. A band that passes a resting place is split there. A top image that hasn't settled is then moved on its own, by BFGS. A hop is given up if its ends relax to other places, if over 0.12 eV/Å is left on its top image, or if an atom jumps over 2.2 Å between images. In a larger cell BFGS relaxes each form and saddle to 0.01 eV/Å or for 110 steps, with a saddle kept from moving along its band. Any band still running 120 minutes into the search is stopped, and so is any relaxation at 180 minutes.", "Fixed settings of DFT's correction of a hop: it takes up to 10 quasi-Newton steps, which start from the potential's force constants and move no atom over 0.2 Å. They end once the next is predicted to change the energy by under 0.02 eV, or 0.06 after the last that is allowed, and that change is added. A saddle whose first forces reach 0.15 eV/Å (rms) is also tested by a step off it, if any step is left."], "caution": "Some of these results are doubtful; see the notes after them.", "values": {"barrier_in_all_three_directions_eV": 3.92, "hops_calculated_in_DFT": [{"between": "two S sites", "length_Å": 3.27, "direction": "along a", "saddle_above_the_lowest_form_eV": 3.32}, {"between": "two S sites", "length_Å": 3.21, "direction": "along c", "saddle_above_the_lowest_form_eV": 3.92}], "neighbours_of_the_moving_atom": {"at_the_limiting_saddle": "3 Ti at 2.22 Å", "nearest_other_atom_there": "S at 3.65 Å", "nearest_Ti_there_had_they_not_moved": "1.89 Å", "nearest_Ti_when_it_is_on_its_lattice_site": "6 at 2.48 Å"}, "by_the_learned_potential_alone": {"barrier_in_all_three_directions_without_size_correction_eV": 2.63, "energies_along_the_limiting_hop_without_size_correction_eV": [0.0, 0.75, 2.17, 2.63, 2.09, 0.69, 0.0], "limiting_hop_bows_by_Å": 0.0}}, "structure": {"cell": {"a": 3.266, "c": 3.212}, "sites": [["Ti", "1a", 0, 0, 0], ["S", "1d", "1/3", "2/3", 0.5]], "relaxed_in": "r²SCAN", "starting_structure": "a calculated one from the Materials Project"}, "ground_state": {"method": "r²SCAN", "program": "dft", "energy_above_hull_meV_per_atom": 0, "magnetic_order": "none"}, "notes_on_the_results": {"notes": ["The barrier isn't corrected for the strain between the defect and its periodic copies, which is often worth 0.1 eV. The potential's correction, from a cell of 324 atoms (17.0 Å), wasn't applied, since the potential is too far from r²SCAN here.", "On the potential's vacancy and saddle, r²SCAN found forces of 0.12 eV/Å (rms). Relaxing them in r²SCAN moved atoms by up to 0.03 Å. That took 1 step for the vacancy and 1 step for the saddle.", "The easiest path, which crosses the crystal in the ab plane, takes 3.32 eV, by a calculation that rests partly on structures which only the potential relaxed.", "In the supercell the potential has 2.16 eV for the saddle that limits its own easiest path, and on the same structures, with no atom moved, a second potential, PET-OMat, has 2.22 eV.", "The search follows a limited number of forms and hops, and can miss a lower path. Of 3 candidate hops, 2 were followed to a saddle."]}, "run_times": {"this_property": ["The learned potential PET-MAD, relaxations and nudged elastic bands for a vacancy's hops (53 atoms, at least 2 paths, minima and saddles relaxed again with 323 atoms): 47 s on 16 vCPUs (Intel Xeon).", "The learned potential PET-MAD, finite-difference Hessian to precondition DFT's steps, 3 runs (53 atoms): 36 to 41 s each on 4 vCPUs, summing to 1.9 min.", "r²SCAN single point, 6 runs (53 atoms, 5×5×5 k-mesh): 26 to 69 s each on 16 vCPUs (AMD EPYC), summing to 4.2 min.", "Together these used 87 vCPU-minutes."]}}